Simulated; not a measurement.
{"formula": "CaYMg2Au4", "space_group": "R-3m", "property": "optical response and colour of a metal", "method": {"name": "r²SCAN", "program": "dft", "known_error": "In our tests on 21 metals, its reflectance near 633 nm missed the measured one by 4 percentage points in the median, but by 19 to 28 in copper, TiN and AuAl₂, and in an earlier test by 38 in VN."}, "notes": ["The spectrum is that of independent particles, without local fields or spin–orbit coupling. The free electrons' damping isn't calculated, but taken as 0.1 eV. The transitions between bands are smeared by 0.1 eV, and their lifetimes, which would smooth peaks and dips, are left out.", "A reflectance is a flat surface's at normal incidence, and the colour is that of its mirror reflection in daylight. They and ε are means over polarisations. The film is free-standing and has that mean ε, and the sunlight is AM1.5G. The sphere is far smaller than the wavelength, and a value for a range is a mean over photon energy.", "r²SCAN puts the filled d bands of Au too high, so any transitions from them begin too low, in a true metal by some tenths of an eV.", "The lowest plasmon is taken as the first energy at which ε₁ rises through zero with an ε₂ under 2, or under 5 if that zero is sharp. The strongest peak of energy loss can lie far higher. Over 8 eV ε₁ often grazes zero, so the plasmon can be many eV wide, and another zero could have counted. Its energy hasn't been tested against measurement."], "structure": {"cell": {"a": 4.893, "c": 23.85}, "sites": [["Ca", "3a", 0, 0, 0], ["Y", "3b", 0, 0, 0.5], ["Mg", "6c", 0, 0, 0.2511], ["Au", "6c", 0, 0, 0.1276], ["Au", "6c", 0, 0, 0.3763]], "relaxed_in": "r²SCAN", "starting_structure": "a calculated one from the Alexandria database"}, "values": {"unscreened_plasma_energy_of_free_electrons_eV": 6.04, "polarisation_of_plasmon_and_onset": "none, as they are those of the mean ε", "lowest_plasmon_eV": 11.64, "interband_onset_eV": null, "reflectance_percent": {"450 nm": 58, "550 nm": 74, "633 nm": 81, "650 nm": 82}, "permittivity_at_633_nm": {"ε1": -13, "ε2": 6.0}, "interband_ε2": {"0.5 eV": 101, "0.75 eV": 54, "1 eV": 25, "1.25 eV": 12, "1.5 eV": 7.7, "2 eV": 5.5, "3 eV": 4.2, "5 eV": 4.8}, "plasmonic_quality_−ε1/ε2_at_633_nm": 2.2, "colour_CIELAB": {"L*": 89, "a*": -1, "b*": 13, "C*": 13}, "sunlight_absorbed_by_an_opaque_piece_percent": 21, "daylight_through_a_10_nm_film_percent": 49, "width_of_hyperbolic_range_eV": 0.0, "absorption_of_a_small_sphere_in_water_um2_per_um3": {"400 to 700 nm": 40, "700 to 1350 nm": 1.9}, "mean_interband_ε2_from_800_to_2500_nm": 33}, "ground_state": {"method": "r²SCAN", "program": "dft", "energy_above_hull_meV_per_atom": 34, "magnetic_order": "none"}, "notes_on_the_results": {"notes": ["The mean ε₁ first rises through zero at 4.27 eV, but with an ε₂ of 4.4 that is too damped to count as a plasmon. With such a loss a zero counts only if its width is under a fifth of its energy, and this one's width is 3.87 eV. The lowest zero that is sharp, or has little loss, is the plasmon at 11.64 eV.", "Up to 8 eV, the mean ε₂ of the transitions between bands has a local peak of 5.2 at 5.5 eV. It is already over 1 at 0.3 eV, the lowest energy that is looked at, so no onset is given. A clear window, in which it stays under 1 just above the plasmon, is looked for only where the plasmon lies under 5 eV.", "Between 0.5 and 5 eV, a small sphere of it in water absorbs with its most prominent peak at 3.08 eV, where its cross-section for each volume is 75 μm² per μm³ and ε is −2.4 + 3.2i for the polarisation that absorbs most. The sphere's plasmon needs ε₁ near −3.5 and a small ε₂.", "From 3.42 eV to 3.52 eV, ε₁ is negative for one polarisation and positive for another, and that is the widest of several such stretches. But to count as hyperbolic it has to be larger in size than ε₂ in both, and no such range is 0.05 eV wide. Within that stretch it comes nearest at 3.48 eV, where ε is −0.74 + 4.9i across c and 0.10 + 4.8i along c."]}, "run_times": {"this_property": ["r²SCAN single point with independent-particle optics (8 atoms, 392 k-points, 118 bands, k·p interpolation between the k-points): 54 s on 4 vCPUs (Intel Xeon)."]}}